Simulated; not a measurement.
{"formula": "C11H12ClN3S2", "space_group": "P-1", "property": "effective masses", "method": {"name": "r²SCAN+rVV10 without spin–orbit coupling or phonons, as the bare bands' conductivity masses, averaged over each edge's carriers at 300 K", "program": "The DFT code and BoltzTraP2 26.3.1", "known_error": "We have no test on crystals of molecules or on bands as narrow as its electrons', whose masses depend strongly on the functional, and whose real carriers often hop as small polarons."}, "notes": ["A carrier's mass is the harmonic mean over directions.", "The distance to the next band is the least at one k-point, among the states within 0.1 eV of the edge.", "Coordinates of k are in the reciprocal axes of the conventional cell.", "The remaining notes are on the crystal's structure and ground state.", "In a crystal of molecules, the gap in r²SCAN+rVV10 was typically 35 to 45% narrower than by G₀W₀ in our tests."], "values": {"electron_mass_mₑ": 5.2, "electron_masses_by_direction_mₑ": {"at 14° from [10−1]": 2.3, "at 15° from the normal to the ac plane": 11, "at 10° from [101]": 17}, "electron_density_of_states_mass_mₑ": 6.6, "effective_density_of_conduction_states_at_300_K_per_cm3": 4.2e+20, "conduction_bottom_at": "near k = (0.32, −0.08, 0.25)", "distance_to_the_next_conduction_band_eV": 0.08, "hole_mass_mₑ": 2.6, "hole_masses_by_direction_mₑ": {"at 9° from [1−1−1]": 1.0, "at 24° from [11−1]": 7.6, "at 10° from [1−11]": 27}, "hole_density_of_states_mass_mₑ": 4.3, "effective_density_of_valence_states_at_300_K_per_cm3": 2.2e+20, "valence_top_at": "zone-boundary point k = (0.5, 0.5, 0.5)", "distance_to_the_next_valence_band_eV": 0.1}, "structure": {"cell": {"a": 8.544, "b": 8.912, "c": 9.906, "alpha": 63.76, "beta": 76.47, "gamma": 65.81}, "sites": [["C", "2i", 0.0332, 0.1643, 0.289], ["C", "2i", 0.0453, 0.1976, 0.4197], ["C", "2i", 0.0764, 0.6839, 0.4005], ["C", "2i", 0.1865, 0.1543, 0.4875], ["C", "2i", 0.2044, 0.548, 0.2151], ["C", "2i", 0.3287, 0.4009, 0.9601], ["C", "2i", 0.354, 0.8787, 0.9842], ["C", "2i", 0.4046, 0.3128, 0.8624], ["C", "2i", 0.413, 0.3479, 0.0873], ["C", "2i", 0.4276, 0.7921, 0.886], ["C", "2i", 0.4382, 0.8267, 0.1106], ["H", "2i", 0.0314, 0.281, 0.1845], ["H", "2i", 0.0839, 0.8627, 0.6998], ["H", "2i", 0.1447, 0.051, 0.2798], ["H", "2i", 0.2254, 0.687, 0.5372], ["H", "2i", 0.2068, 0.5094, 0.9377], ["H", "2i", 0.2308, 0.9871, 0.9617], ["H", "2i", 0.3173, 0.0784, 0.463], ["H", "2i", 0.3237, 0.5211, 0.3884], ["H", "2i", 0.34, 0.3541, 0.7631], ["H", "2i", 0.3623, 0.8303, 0.7878], ["H", "2i", 0.3839, 0.894, 0.1879], ["H", "2i", 0.4427, 0.3777, 0.2711], ["N", "2i", 0.1019, 0.7104, 0.5151], ["N", "2i", 0.2102, 0.5883, 0.334], ["N", "2i", 0.3554, 0.4287, 0.1918], ["S", "2i", 0.0255, 0.6399, 0.1253], ["S", "2i", 0.1374, 0.2251, 0.635], ["Cl", "2i", 0.455, 0.7202, 0.5138]], "relaxed_in": "r²SCAN+rVV10", "starting_structure": "a measured one from the Crystallography Open Database"}, "ground_state": {"method": "r²SCAN+rVV10", "program": "dft", "energy_above_hull_meV_per_atom": 197, "magnetic_order": "none"}, "notes_on_the_results": {"notes": ["The remaining notes are on the crystal's structure and ground state.", "Its volume ends 6% smaller than in the measured structure from which it began. The calculation leaves out thermal and zero-point expansion."]}, "run_times": {"this_property": ["r²SCAN+rVV10 single point with band energies, 6 runs (58 atoms, 18 k-points): from 13 s (bands at 1 k-point) to 85 s (bands at 320 k-points) on 16 vCPUs (Intel Xeon), summing to 5.1 min.", "BoltzTraP2, band interpolation and Boltzmann transport (58 atoms, 6 bands, 563 irreducible k-points): 6 s on 4 vCPUs (AMD EPYC).", "Together these used 82 vCPU-minutes."]}}